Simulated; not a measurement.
{"material": "P4₁2₁2 Ti₅Si₄(101) on Fm-3m Cu(111)", "family": "joints between two conductors", "design": {"substrate": "Cu", "film": "Ti5Si4", "fit": 1}, "method": "One abrupt interface between two stoichiometric slabs in vacuum, at 0 K, with the film strained to the substrate. Indices are on the axes of each space group's standard setting. Each crystal was relaxed beforehand in r²SCAN+rVV10 in VASP. The learned potential PET-MAD ranked its faces and endings, and with D3 chose the arrangement, and but for magnetic metals and some other magnets set the film's thinning and inner displacements and each slab's far face, which DFT holds as they are. r²SCAN+rVV10 in our DFT code (PAW, 480 eV, dipole correction) relaxed up to 6 Å on each side of the interface, and the same atoms of each slab alone, for up to three pairs of endings. The values are those of the pair with the highest work of separation less the cost of its two cuts, which is the potential's less what the bare slabs gain in DFT.", "check_against_measurements": {"summary": "The works were compared with published values for 30 pairs. The 6 pairs of solid elements, whose values rest on estimated surface energies, were 0.27 J/m² off (root mean square), but the 24 of a metal on a carbide, nitride or boride, mostly measured as liquid drops and then raised by 28% (the median by which the solid metals' calculated surface energies exceed their liquids' measured surface tensions), were 1.3 J/m² too high on average, and their differences hardly beat predicting none (1.15 against 1.26 J/m²). The work functions of 41 faces, nearly all of elements, were 0.31 eV off, and 0.11 eV too low on average. Works between other compounds, and the distance, are unchecked. About a fifth of the library was added after this comparison: most of its magnets, ordered alloys and semimetals, every crystal of over 24 atoms, and those with Pr, Nd or a noble gas.", "properties": {"work of separation": {"bar": "missed, with an error in a change of 1.18 J/m², against a bar of 0.45 and 1.44 for predicting no change", "least_change_taken_as_resolved": "1.45 J/m²"}, "contact potential": {"bar": "missed, with an error in a change of 0.41 eV, against a bar of 0.30 and 0.82 for predicting no change", "least_change_taken_as_resolved": "0.45 eV"}}}, "warnings": ["Only those faces of Ti₅Si₄ that have small cells were tried, so it may have one of lower energy.", "Nothing tests how far the two crystals would react in time, or whether this interface could be grown. Other faces, endings or oxygen contents can give very different values."], "substrate": {"formula": "Cu", "space_group": "Fm-3m", "lattice_lengths_A": [3.569, 3.569, 3.569], "face": "(111)", "cells_in_the_ending": 1, "outer_planes_before_relaxing": "Cu, Cu at 2.1 Å", "bare_work_function_eV": 4.93}, "film": {"formula": "Ti5Si4", "space_group": "P4_12_12", "lattice_lengths_A": [6.679, 6.679, 12.144], "face": "(101)", "cells_in_the_ending": 1, "outer_planes_before_relaxing": "TiSi, Si at 0.4 Å, Ti₂Si at 0.9 Å, Ti₄ at 1.4 Å (the cut goes through a plane of TiSi₄, and leaves it partly filled, with TiSi)", "on_the_relaxed_bare_face": "each element's outermost atom lies at a depth of 0.0 Å for Si and 0.7 Å for Ti", "note": "The lattice lengths are the unstrained crystal's, and the bare levels the strained film's.", "bare_work_function_eV": 4.46}, "fit": "1 cell of Ti₅Si₄(101) on 17 of Cu(111), with [010] along [2-31], in 93.8 Å² and 174 atoms; the film is strained by +2.5% and −1.2% in the plane and −0.2% along its normal", "values": {"work_of_separation_J_per_m2": 3.1, "shortest_distance_across_A": 2.21, "contact_potential_eV": -0.47}, "standard_errors": {"work_of_separation_J_per_m2": 0.04, "contact_potential_eV": 0.15}, "definitions": {"work_of_separation_J_per_m2": "The energy to part the interface into two relaxed slabs, with the film still strained.", "shortest_distance_across_A": "The shortest distance between an atom of the substrate and one of the film.", "contact_potential_eV": "The film's work function less the substrate's, on the bare faces that join.", "standard_errors": "Rough allowances for tied endings, a field in a slab, charge in r²SCAN's bands or a semimetal's gap on the k-mesh. They aren't statistical, and leave out the method's own error."}, "search": ["the learned potential PET-MAD, with D3's dispersion, relaxed 48 placings of 3 pairs of endings, and has a work of separation of 3.46 J/m² for this one", "Ti₅Si₄ ends, before relaxing and in one cell of its face, in TiSi, Si at 0.4 Å, Ti₂Si at 0.9 Å, Ti₄ at 1.4 Å (the cut goes through a plane of TiSi₄, and leaves it partly filled, with TiSi)", "Ti₅Si₄ is chiral, and the search may have laid it in either hand"], "other_endings": ["in the same DFT with Ti₅Si₄ ending in Si₃, TiSi at 0.5 Å, Ti₂Si at 1.0 Å, Ti₄ at 1.6 Å (the cut goes through a plane of Si₄, and leaves it partly filled, with Si₃), which ranks 0.01 J/m² behind: contact potential −0.17 eV and work of separation 3.10 J/m², with a bare work function of 4.76 eV for Ti₅Si₄ and Si–Cu nearest across (its joined cell's furthest atom, of Cu, moved 0.94 Å)", "in the same DFT with Ti₅Si₄ ending in Si₂, TiSi at 0.4 Å, Ti₂Si at 0.9 Å, Ti₄ at 1.5 Å (the cut goes through a plane of Si₄, and leaves it partly filled, with Si₂), which ranks 0.03 J/m² behind: contact potential −0.28 eV and work of separation 3.01 J/m², with a bare work function of 4.65 eV for Ti₅Si₄ and Si–Cu nearest across (its joined cell's furthest atom, of Cu, moved 0.85 Å)", "another pair of endings ties with the first, in this ranking or in the potential's alone, so its values could have come first"], "bonding": "shortest distance across 2.21 Å (Si–Cu, the film's atom first); contacts within 1.17 times their covalent radii and 0.7 Å of both atoms' shortest: Si–Cu 11.7 per nm² at 2.21–2.83 Å, Ti–Cu 27.7 per nm² at 2.46–3.30 Å", "structure": {"cell_A": [[-1.262, 6.557, 0.0], [-13.882, -2.186, 0.0], [0.0, 0.0, 35.84]], "symbols": "Cu Cu Cu Cu Cu Cu Cu Cu Cu Cu Cu Cu Cu Cu Cu Cu Cu Cu Cu Cu Cu Cu Cu Cu Cu Cu Cu Cu Cu Cu Cu Cu Cu Cu Cu Cu Cu Cu Cu Cu Cu Cu Cu Cu Cu Cu Cu Cu Cu Cu Cu Cu Cu Cu Cu Cu Cu Cu Cu Cu Cu Cu Cu Cu Cu Cu Cu Cu Cu Cu Cu Cu Cu Cu Cu Cu Cu Cu Cu Cu Cu Cu Cu Cu Cu Cu Cu Cu Cu Cu Cu Cu Cu Cu Cu Cu Cu Cu Cu Cu Cu Cu Si Si Si Ti Si Ti Ti Si Ti Ti Ti Ti Ti Ti Si Si Si Ti Si Si Ti Si Si Si Ti Ti Ti Ti Ti Ti Si Ti Ti Si Ti Si Si Si Si Ti Si Ti Ti Si Ti Ti Ti Ti Ti Ti Si Si Si Ti Si Si Ti Si Si Si Ti Ti Ti Ti Ti Ti Si Ti Ti Si Ti Si", "substrate_atoms": 102, "positions_from_the_learned_potential_A": [[-11.36, 0.72, 6.54], [-12.62, 1.45, 8.57], [-12.61, 0.0, 10.6], [-11.39, 0.7, 12.65], [-12.63, 1.43, 14.87], [-12.57, -0.14, 16.78], [-12.62, 2.91, 6.54], [-13.88, 3.64, 8.57], [-13.88, 2.19, 10.6], [-12.64, 2.89, 12.75], [-13.87, 3.6, 14.97], [-13.81, 2.16, 17.26], [-8.83, 0.72, 6.54], [-10.1, 1.45, 8.57], [-10.09, 0.0, 10.6], [-8.86, 0.72, 12.6], [-10.16, 1.41, 14.64], [-10.1, -0.1, 16.66], [-10.1, 2.91, 6.54], [-11.36, 3.64, 8.57], [-11.35, 2.19, 10.6], [-10.12, 2.92, 12.66], [-11.38, 3.6, 14.84], [-11.3, 2.09, 17.01], [-10.1, -1.46, 6.54], [-11.36, -0.73, 8.57], [-12.61, 4.37, 10.6], [-10.13, -1.49, 12.64], [-11.4, -0.81, 14.69], [-12.5, 4.32, 17.13], [-6.31, 0.72, 6.54], [-7.57, 1.45, 8.57], [-7.57, 0.0, 10.6], [-6.3, 0.77, 12.57], [-7.58, 1.5, 14.52], [-7.56, -0.02, 16.39], [-7.57, 2.91, 6.54], [-8.83, 3.64, 8.57], [-8.83, 2.19, 10.6], [-7.59, 2.95, 12.58], [-8.85, 3.65, 14.67], [-8.87, 2.04, 16.57], [-8.83, 5.1, 6.54], [-8.83, -0.73, 8.57], [-10.09, 4.37, 10.6], [-8.84, 5.1, 12.61], [-8.89, -0.79, 14.6], [-10.03, 4.22, 16.89], [-3.79, 0.72, 6.54], [-5.05, 1.45, 8.57], [-5.04, 0.0, 10.6], [-3.75, 0.75, 12.61], [-5.01, 1.53, 14.58], [-5.01, 0.1, 16.56], [-5.05, 2.91, 6.54], [-6.31, 3.64, 8.57], [-6.3, 2.19, 10.6], [-5.01, 2.95, 12.59], [-6.3, 3.73, 14.53], [-6.33, 2.38, 16.48], [-6.31, 5.1, 6.54], [-6.31, -0.73, 8.57], [-7.57, 4.37, 10.6], [-6.27, 5.14, 12.56], [-6.26, -0.69, 14.51], [-7.58, 4.49, 16.63], [-1.26, 0.72, 6.54], [-2.52, 1.45, 8.57], [-2.52, 0.0, 10.6], [-1.24, 0.72, 12.66], [-2.49, 1.47, 14.71], [-2.58, 0.04, 16.77], [-2.52, 2.91, 6.54], [-3.79, 3.64, 8.57], [-3.78, 2.19, 10.6], [-2.49, 2.92, 12.66], [-3.75, 3.67, 14.68], [-3.75, 2.24, 16.74], [-3.79, 5.1, 6.54], [-5.05, 5.82, 8.57], [-5.04, 4.37, 10.6], [-3.74, 5.11, 12.63], [-5.0, 5.86, 14.62], [-5.12, 4.41, 16.66], [-12.62, -1.46, 6.54], [-13.88, -0.73, 8.57], [-13.88, -2.18, 10.6], [-12.64, -1.5, 12.68], [-13.89, -0.77, 14.77], [-1.33, 6.52, 16.99], [-13.88, 0.72, 6.54], [-1.26, 3.64, 8.57], [-1.26, 2.19, 10.6], [-13.87, 0.71, 12.7], [-1.21, 3.63, 14.79], [-1.32, 2.18, 16.88], [-1.26, 5.1, 6.54], [-2.52, 5.82, 8.57], [-2.52, 4.37, 10.6], [-1.23, 5.09, 12.71], [-2.5, 5.83, 14.74], [-2.44, 4.37, 16.77], [-3.05, 2.66, 29.3], [-3.43, -0.36, 29.2], [-8.01, 4.15, 29.27], [-5.51, 3.65, 28.83], [-10.5, 0.44, 28.72], [-5.87, -0.17, 28.57], [-8.48, 1.89, 28.19], [-14.26, 3.23, 28.22], [-2.93, 4.78, 27.99], [-11.87, 2.39, 27.65], [-10.1, 5.09, 28.04], [-0.67, 2.96, 27.77], [-3.23, 1.4, 27.19], [-12.1, -1.05, 27.47], [-0.66, 0.4, 27.15], [-5.27, 5.49, 27.02], [-6.09, 1.9, 27.04], [-7.48, 4.25, 26.69], [-7.49, -0.02, 26.55], [-9.75, 3.1, 26.36], [-10.03, 0.48, 26.14], [-11.73, 4.44, 25.95], [-12.63, 0.84, 25.86], [-2.36, 3.6, 25.84], [-4.95, 3.49, 25.53], [-14.19, 3.04, 25.51], [-3.4, 5.95, 25.26], [-7.85, 2.02, 25.07], [-5.27, 0.05, 25.0], [-0.77, 1.78, 25.02], [-3.35, 1.76, 24.6], [-9.49, 5.11, 24.47], [-11.24, 2.46, 24.4], [-7.07, 4.11, 24.08], [-11.61, -0.9, 23.92], [-9.55, 0.74, 23.64], [-13.34, 1.2, 23.58], [-1.38, 6.49, 23.49], [-4.82, 4.89, 23.45], [-2.29, 3.95, 23.17], [-7.18, 0.71, 23.08], [-2.55, 0.49, 22.64], [-5.22, 2.39, 22.63], [-11.07, 3.92, 22.44], [-13.53, 3.11, 22.03], [-8.63, 2.88, 22.19], [-6.87, 5.61, 22.12], [-11.32, 1.34, 21.8], [-13.9, -0.22, 21.47], [-8.98, -0.47, 21.53], [-11.43, -1.21, 21.22], [-1.98, 5.95, 21.18], [-2.89, 2.53, 21.11], [-4.27, 4.8, 20.94], [-4.25, 0.61, 20.73], [-6.5, 3.53, 20.67], [-6.85, 0.98, 20.54], [-8.51, 4.82, 20.32], [-9.4, 1.55, 20.1], [-12.99, 1.93, 19.83], [-1.7, 4.01, 19.5], [-11.0, 3.66, 19.79], [-14.07, 4.24, 19.31], [-4.74, 2.61, 19.1], [-2.01, 0.73, 19.38], [-11.25, 0.14, 19.1], [-13.85, -0.04, 18.75], [-6.34, 5.51, 18.97], [-8.0, 2.98, 18.66], [-3.85, 4.97, 18.47], [-8.49, -0.44, 18.65], [-6.44, 0.95, 18.15]], "relaxed_positions_A": [[-11.36, 0.72, 6.54], [-12.62, 1.45, 8.57], [-12.61, 0.0, 10.6], [-11.39, 0.7, 12.67], [-12.63, 1.41, 14.89], [-12.58, -0.16, 16.82], [-12.62, 2.91, 6.54], [-13.88, 3.64, 8.57], [-13.88, 2.19, 10.6], [-12.64, 2.89, 12.77], [-13.86, 3.6, 15.03], [-13.77, 2.16, 17.41], [-8.83, 0.72, 6.54], [-10.1, 1.45, 8.57], [-10.09, 0.0, 10.6], [-8.86, 0.72, 12.62], [-10.15, 1.41, 14.65], [-10.1, -0.11, 16.69], [-10.1, 2.91, 6.54], [-11.36, 3.64, 8.57], [-11.35, 2.19, 10.6], [-10.12, 2.92, 12.67], [-11.37, 3.6, 14.85], [-11.29, 2.08, 16.98], [-10.1, -1.46, 6.54], [-11.36, -0.73, 8.57], [-12.61, 4.37, 10.6], [-10.13, -1.49, 12.65], [-11.39, -0.81, 14.72], [-12.48, 4.32, 17.18], [-6.31, 0.72, 6.54], [-7.57, 1.45, 8.57], [-7.57, 0.0, 10.6], [-6.29, 0.76, 12.58], [-7.56, 1.49, 14.54], [-7.58, -0.02, 16.44], [-7.57, 2.91, 6.54], [-8.83, 3.64, 8.57], [-8.83, 2.19, 10.6], [-7.58, 2.95, 12.6], [-8.84, 3.65, 14.69], [-8.85, 2.05, 16.57], [-8.83, 5.1, 6.54], [-8.83, -0.73, 8.57], [-10.09, 4.37, 10.6], [-8.84, 5.1, 12.62], [-8.88, -0.79, 14.62], [-10.03, 4.22, 16.92], [-3.79, 0.72, 6.54], [-5.05, 1.45, 8.57], [-5.04, 0.0, 10.6], [-3.75, 0.76, 12.64], [-5.01, 1.54, 14.61], [-5.01, 0.13, 16.61], [-5.05, 2.91, 6.54], [-6.31, 3.64, 8.57], [-6.3, 2.19, 10.6], [-5.02, 2.95, 12.61], [-6.3, 3.73, 14.57], [-6.32, 2.39, 16.54], [-6.31, 5.1, 6.54], [-6.31, -0.73, 8.57], [-7.57, 4.37, 10.6], [-6.28, 5.13, 12.58], [-6.26, -0.68, 14.55], [-7.58, 4.5, 16.67], [-1.26, 0.72, 6.54], [-2.52, 1.45, 8.57], [-2.52, 0.0, 10.6], [-1.25, 0.72, 12.67], [-2.48, 1.47, 14.74], [-2.57, 0.03, 16.8], [-2.52, 2.91, 6.54], [-3.79, 3.64, 8.57], [-3.78, 2.19, 10.6], [-2.49, 2.92, 12.68], [-3.75, 3.68, 14.71], [-3.73, 2.24, 16.76], [-3.79, 5.1, 6.54], [-5.05, 5.82, 8.57], [-5.04, 4.37, 10.6], [-3.75, 5.11, 12.65], [-5.01, 5.87, 14.64], [-5.11, 4.42, 16.69], [-12.62, -1.46, 6.54], [-13.88, -0.73, 8.57], [-13.88, -2.18, 10.6], [-12.64, -1.5, 12.7], [-13.89, -0.78, 14.79], [-1.32, 6.5, 17.05], [-13.88, 0.72, 6.54], [-1.26, 3.64, 8.57], [-1.26, 2.19, 10.6], [-13.87, 0.71, 12.71], [-1.21, 3.62, 14.8], [-1.29, 2.18, 16.91], [-1.26, 5.1, 6.54], [-2.52, 5.82, 8.57], [-2.52, 4.37, 10.6], [-1.23, 5.09, 12.73], [-2.5, 5.83, 14.76], [-2.43, 4.36, 16.81], [-3.07, 2.66, 29.37], [-3.45, -0.36, 29.28], [-8.03, 4.15, 29.34], [-5.53, 3.65, 28.91], [-10.52, 0.44, 28.79], [-5.89, -0.17, 28.64], [-8.5, 1.89, 28.26], [-14.28, 3.23, 28.29], [-2.95, 4.78, 28.06], [-11.89, 2.39, 27.72], [-10.12, 5.09, 28.11], [-0.69, 2.95, 27.84], [-3.25, 1.4, 27.26], [-12.12, -1.05, 27.54], [-0.68, 0.4, 27.22], [-5.29, 5.49, 27.09], [-6.11, 1.9, 27.11], [-7.5, 4.25, 26.76], [-7.51, -0.02, 26.62], [-9.77, 3.1, 26.43], [-10.05, 0.47, 26.21], [-11.75, 4.44, 26.02], [-12.65, 0.84, 25.93], [-2.38, 3.6, 25.91], [-4.97, 3.49, 25.61], [-14.21, 3.04, 25.58], [-3.42, 5.95, 25.34], [-7.87, 2.02, 25.14], [-5.29, 0.05, 25.07], [-0.79, 1.78, 25.09], [-3.38, 1.76, 24.67], [-9.51, 5.11, 24.54], [-11.26, 2.46, 24.47], [-7.09, 4.11, 24.15], [-11.63, -0.9, 24.0], [-9.57, 0.74, 23.71], [-13.36, 1.2, 23.65], [-1.39, 6.49, 23.56], [-4.83, 4.88, 23.52], [-2.3, 3.94, 23.24], [-7.18, 0.7, 23.15], [-2.56, 0.5, 22.69], [-5.22, 2.39, 22.69], [-11.07, 3.92, 22.51], [-13.54, 3.12, 22.1], [-8.62, 2.87, 22.25], [-6.87, 5.59, 22.17], [-11.35, 1.34, 21.88], [-13.92, -0.2, 21.51], [-8.98, -0.47, 21.6], [-11.43, -1.21, 21.28], [-1.98, 5.95, 21.25], [-2.89, 2.53, 21.16], [-4.29, 4.8, 20.99], [-4.27, 0.61, 20.77], [-6.52, 3.51, 20.71], [-6.86, 0.96, 20.59], [-8.52, 4.81, 20.38], [-9.43, 1.54, 20.18], [-13.0, 1.93, 19.9], [-1.7, 4.03, 19.54], [-10.98, 3.65, 19.86], [-14.06, 4.25, 19.38], [-4.75, 2.6, 19.13], [-2.02, 0.73, 19.44], [-11.27, 0.15, 19.15], [-13.86, -0.03, 18.81], [-6.36, 5.49, 18.99], [-8.05, 2.95, 18.71], [-3.86, 4.97, 18.51], [-8.54, -0.46, 18.71], [-6.48, 0.94, 18.2]], "largest_force_eV_per_A": 0.017}, "run_times": ["structure search with the learned potential PET-MAD and D3 (174 atoms): 269 s on 16 vCPUs (Intel Xeon).", "r²SCAN+rVV10 relaxation of a slab in our DFT code, 7 runs (72 to 174 atoms): 159 to 1,050 s each on 16 vCPUs (AMD EPYC, Intel Xeon).", "r²SCAN+rVV10 single point of a slab in our DFT code, 7 runs (72 to 174 atoms): 44 to 667 s each on 16 vCPUs (AMD EPYC, Intel Xeon)."]}